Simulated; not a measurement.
{"formula": "K2NaGaBr4", "space_group": "P2/m", "property": "electric field gradients and quadrupole couplings", "method": {"name": "r²SCAN+rVV10", "program": "dft", "known_error": "In our tests on 74 crystals, 83 quadrupole couplings of various elements lay typically 10% from the measured ones, and within 25% four times in five, though small ones can be far off."}, "notes": ["The gradients are for atoms at rest. Vzz is the tensor's principal value of largest size. A coupling is the size of eQVzz/h, for the isotope's tabulated quadrupole moment Q (Stone, IAEA, INDC(NDS)-0833, 2021). A site's number counts its element's sites in the structure's order.", "The remaining notes are on the crystal's structure and ground state.", "The gap of a halide in r²SCAN+rVV10 is typically 25 to 35% too narrow, by our tests."], "structure": {"cell": {"a": 7.705, "b": 4.452, "c": 7.769, "beta": 109.31}, "sites": [["K", "1a", 0, 0, 0], ["K", "1f", 0, 0.5, 0.5], ["Na", "1e", 0.5, 0.5, 0], ["Ga", "1g", 0.5, 0, 0.5], ["Br", "2m", 0.2716, 0, 0.7648], ["Br", "2n", 0.267, 0.5, 0.2468]], "relaxed_in": "r²SCAN+rVV10", "starting_structure": "a calculated one from the Alexandria database"}, "values": {"sites": {"K1": {"Vzz_1e21_V_per_m2": -0.59, "asymmetry": 0.26, "isotope": "39K", "quadrupole_coupling_size_MHz": 0.858, "highest_NQR_line_MHz": 0.434}, "K2": {"Vzz_1e21_V_per_m2": -0.44, "asymmetry": 0.4, "isotope": "39K", "quadrupole_coupling_size_MHz": 0.644, "highest_NQR_line_MHz": 0.33}, "Na": {"Vzz_1e21_V_per_m2": 0.151, "asymmetry": 0.14, "isotope": "23Na", "quadrupole_coupling_size_MHz": 0.379, "highest_NQR_line_MHz": 0.19}, "Ga": {"Vzz_1e21_V_per_m2": 0.39, "asymmetry": 0.75, "isotope": "69Ga", "quadrupole_coupling_size_MHz": 1.6, "highest_NQR_line_MHz": 0.872}, "Br1": {"Vzz_1e21_V_per_m2": 1.29, "asymmetry": 0.57, "Vzz_axis": "at 79° to its shortest bond (to Na)", "isotope": "79Br", "quadrupole_coupling_size_MHz": 9.63, "highest_NQR_line_MHz": 5.07}, "Br2": {"Vzz_1e21_V_per_m2": -1.27, "asymmetry": 0.68, "Vzz_axis": "at 18° to its shortest bond (to Na)", "isotope": "79Br", "quadrupole_coupling_size_MHz": 9.5, "highest_NQR_line_MHz": 5.1}}}, "ground_state": {"method": "r²SCAN+rVV10", "program": "dft", "energy_above_hull_meV_per_atom": 79, "magnetic_order": "none"}, "notes_on_the_results": {"notes": ["By Löwdin's projections, Br1's p orbital along the axis of Vzz holds 1.85 electrons, and the two across it 1.91 each on average; Br2's p orbital along the axis of Vzz holds 1.91 electrons, and the two across it 1.85 each on average. These counts move charge from anions to cations, so they compare only between sites with like neighbours, and to about 0.03 electron. In our tests an imbalance of under 0.2 electron followed the gradient poorly."]}, "run_times": {"this_property": ["r²SCAN+rVV10 single point with electric field gradients (8 atoms, 144 k-points): 20 s on 4 vCPUs (Intel Xeon).", "r²SCAN+rVV10 single point (8 atoms, 144 k-points): 26 s on 4 vCPUs (Intel Xeon).", "Together these used 3.1 vCPU-minutes."]}}